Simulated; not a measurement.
{"fragment": "CHCCHC", "formula": "C4H2", "face": "Ir(100)", "about": "Part of a network of reactions for the thermal atomic layer deposition of Ir on itself. The slab was cut from the crystal at rev-vdW-DF2's lattice (a = 3.859 Å), and is 7.7 Å thick, with its lowest 60% of atoms held. In rev-vdW-DF2 its surface energy is 22% above that of the lowest face that was tried, (111). In rev-vdW-DF2's tests of this slab with Cl, CO and an adatom, a finer k-mesh than the energies' moved an energy of adsorption by up to 0.009 eV (0.5%), a wider cell (where the site was the same) by 0.02 eV (0.9%), and more held layers by 0.06 eV (3.3%), where the percentages are of those energies' mean size. This face is as it was cut. A real clean Ir(100) takes on a denser, nearly hexagonal top layer, which many adsorbates undo, and which wasn't calculated.", "method": "Plane-wave PAW DFT. rev-vdW-DF2 made the structures and vibrations, from starts that learned potentials proposed, and r²SCAN+rVV10, optB88-vdW and RPBE are single points on those structures. optB88-vdW is close kin to rev-vdW-DF2, so their agreement shows little, and RPBE has no dispersion, so it binds large fragments too weakly. A star marks what is adsorbed. Each fragment is alone in its cell on a clean face, where a film that grows is crowded and rough. Energies are electronic, with no zero-point energy unless they say so. The slab is Ir80, with its lowest 48 atoms held, in a cell of 1.19 nm² by 22.5 Å, with a dipole correction. Its k-mesh is 2×2 shifted for structures and 3×3 shifted for energies, which are extrapolated from a Gaussian smearing of 0.2 eV. Each energy had a search for lower electronic states. rev-vdW-DF2's also tested for a magnet, and the other methods have spin only where it found one. Free molecules and solids were relaxed in rev-vdW-DF2 too, in cells and meshes of their own, and each method has one cutoff for them and the slab. Atoms count as bonded within 1.22 times the sum of their covalent radii plus 0.1 Å, and hollows of different stacking aren't told apart. Wavenumbers are with the slab held still, so by the reduced mass the stretch of a bond to one of its atoms is too low, by up to about half where that atom is much the lighter.", "search": "The learned potential PET-MAD relaxed 112 starts, which were made by docking it at random sites. It then tried 64 changes to the lowest. Another learned potential relaxed 144 more starts. DFT relaxed 2 of the proposed structures.", "known_errors": ["Against 9 binding energies of H, O and small molecules on Ru, Rh and Ir, derived from measurements, the mean absolute error was 0.33 eV (29% of the mean size) in rev-vdW-DF2, 0.49 (43%) in r²SCAN+rVV10, 0.33 (29%) in optB88-vdW and 0.29 (25%) in RPBE. In rev-vdW-DF2, all of them were too strong. RPBE's error is mostly that of NH₃ and two alkanes, which it binds too weakly or not at all. In rev-vdW-DF2, 7 differences between them of over 0.2 eV (0.61 on average) were 25% off, and 100% had the right sign. So rev-vdW-DF2 missed our pass mark (0.2 eV and 25%, with differences under 50% off and 85% right in sign). Trends between faces are barely tested. No measured case had a halogen, a precursor or a large ligand, or was on Mo or a compound.", "A random 75 early fragments were searched again, about three times as hard and from another seed. In rev-vdW-DF2 that found a state over 0.1 eV lower (3% of a mean formation energy) in 6 of them, by at most 0.8 eV. The larger ones among them had had about 50 to 65 starts on PET-MAD, where later ones have 112."], "first_starts_that_became_something_else_on_PET-MAD": {"[CH]1[C]2[CH][C]12*": 1, "CCHCC* + H*": 1, "CHCCC* + H*": 1}, "formation_energy_eV": {"reaction": "4 CH4(g) → CHCCHC* + 7 H2(g)", "rev-vdW-DF2": 3.52, "r²SCAN+rVV10": 3.87, "optB88-vdW": 3.71, "RPBE": 4.94, "range": "1.42 eV, 35% of their mean size (0.35 eV without RPBE)", "signs": "agree"}, "in_rev-vdW-DF2": {"bonded": "C to 3 Ir; C to 1 Ir; C to 2 Ir (×2)", "bonds_to_the_slab_Å": {"C1–Ir(s)": [1.97, 2.01, 2.48], "C2–Ir(s)": [2.19], "C4–Ir(s)": [2.03, 2.16], "C5–Ir(s)": [2.11, 2.13]}, "own_bonds_Å": {"C1–C2": 1.47, "C2–H3": 1.1, "C2–C4": 1.44, "C4–C5": 1.45, "C5–H6": 1.1}, "bader_charge_e": -0.64, "bader_charges_e": {"C1": -0.33, "C2": -0.04, "H3": 0.09, "C4": -0.22, "C5": -0.21, "H6": 0.08}, "work_function_eV": {"clean": 5.81, "with_it": 5.29}, "d_band_centre_of_the_bonded_atoms_when_clean_eV": -2.02, "largest_move_of_a_slab_atom_Å": 0.17, "wavenumbers_cm-1": "205 335 346 427 439 469 484 571 623 733 807 968 1061 1074 1192 1314 2999 3040", "poses_and_their_eV_above_it_on_the_structures_mesh": [["C to 3 Ir; C to 1 Ir; C to 2 Ir (×2)", 0.0], ["C to 2 Ir (×3); C to 1 Ir", 0.34]], "structure_Å": "C1 0.00 0.00 1.25; C2 -0.35 -1.22 1.99; H3 -1.01 -1.18 2.87; C4 0.27 -2.40 1.46; C5 0.18 -3.85 1.56; H6 0.14 -4.36 2.54; Ir(s) 1.45 0.83 0.14; Ir(s) -1.26 0.98 0.09; Ir(s) -1.29 -1.78 0.10; Ir(s) 1.59 -1.88 0.01; Ir(s) 1.49 -4.56 0.06; Ir(s) -1.21 -4.52 0.08"}, "run_times": ["a search for a fragment's poses with the learned potential PET-MAD (86 atoms): 682 s on 16 vCPUs (Intel Xeon).", "relaxations with a learned potential, and not DFT (86 atoms): 23 s on one shared H100.", "rev-vdW-DF2 relaxation of a slab, 3 runs (80 to 86 atoms): 58 to 181 s each on 16 vCPUs (AMD EPYC, Intel Xeon).", "rev-vdW-DF2 single point on a slab, with a search for lower electronic states, 3 runs (80 to 86 atoms): 42 to 482 s each on 16 vCPUs (AMD EPYC).", "r²SCAN+rVV10 single point on a slab, with a search for lower electronic states, 2 runs (80 to 86 atoms): 184 to 317 s each on 16 vCPUs (AMD EPYC, Intel Xeon).", "optB88-vdW single point on a slab, with a search for lower electronic states, 2 runs (80 to 86 atoms): 87 to 99 s each on 16 vCPUs (Intel Xeon).", "RPBE single point on a slab, with a search for lower electronic states, 2 runs (80 to 86 atoms): 72 to 84 s each on 16 vCPUs (AMD EPYC, Intel Xeon).", "rev-vdW-DF2 force constants of an adsorbate by finite differences in the DFT code (86 atoms): 1,279 s on 16 vCPUs (Intel Xeon)."]}